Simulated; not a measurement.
{"formula": "CsGdCdSe3", "space_group": "Cmcm", "property": "magnetic ground state among collinear orders", "method": {"name": "r²SCAN+rVV10", "program": "dft", "known_error": "On compounds whose moments are Gd's in our tests, it told rightly whether a magnet has a net moment or is an antiferromagnet in 74 of 88, and gave a net moment to 14 of the 68 antiferromagnets. Its competing phases and elements may have used one too. Put on one zero, their energies agreed within 0.13 meV per atom in nine of ten, but about one magnetic run in fifty ended in another state."}, "notes": ["The moments are spins alone, and a site's is that within a sphere whose radius is about 0.4 of its atom's shortest bond.", "The gap in r²SCAN+rVV10 is typically 20 to 30% too narrow, by our tests."], "caution": "Some of these results are doubtful; see the notes after them.", "structure": {"cell": {"a": 4.281, "b": 15.797, "c": 11.156}, "sites": [["Cs", "4c", 0, 0.2571, 0.25], ["Gd", "4a", 0, 0, 0], ["Cd", "4c", 0, 0.5423, 0.25], ["Se", "4c", 0, 0.9403, 0.25], ["Se", "8f", 0, 0.3782, 0.5463]], "relaxed_in": "r²SCAN+rVV10", "starting_structure": "a measured one from the Crystallography Open Database"}, "values": {"magnetic_order": "antiferromagnetic", "kind_of_order_is_decided_in_this_method": true, "net_moment_μB_per_formula_unit": 0.0, "site_moments_μB": {"Gd": [6.99, -6.99]}, "list_of_orders": [{"order": "the ground state's order (spins opposed in all of the Gd–Gd pairs at 4.28 Å, all at 5.58 Å and half at 8.18 Å)", "energy_meV_per_magnetic_atom": -2.3}, {"order": "spins opposed in all of the Gd–Gd pairs at 4.28 Å, half at 5.58 Å and half at 8.18 Å", "energy_meV_per_magnetic_atom": -1.8}, {"order": "spins opposed in all of the Gd–Gd pairs at 4.28 Å, none at 5.58 Å and half at 8.18 Å", "energy_meV_per_magnetic_atom": -1.4}, {"order": "spins opposed in none of the Gd–Gd pairs at 4.28 Å, all at 5.58 Å and none at 8.18 Å", "energy_meV_per_magnetic_atom": -1.0}, {"order": "parallel spins", "energy_meV_per_magnetic_atom": 0}]}, "ground_state": {"method": "r²SCAN+rVV10", "program": "dft", "energy_above_hull_meV_per_atom": 0}, "notes_on_the_results": {"notes": ["By their coarse meshes of k-points, the list's energies can be several meV off.", "Spins are opposed in all of the Gd–Gd pairs at 4.28 Å and in all at 5.58 Å. The spins form alternating (112) layers, 3.3 Å apart. The pairs that Se bridges at over 140° are Gd–Se–Gd at 5.58 Å (143°), all opposed.", "This is the lowest state found from nine collinear starts. The list's distances and energies, per Gd, are from rougher runs with fewer k-points, on the structure relaxed from parallel spins. With the full k-points, and relaxed only where that promised a gain, this state lies 2.0 meV per Gd below parallel spins. Relaxing this order promised next to no gain, so its structure is the one to which the parallel start relaxed. The list leaves out further states, from −1.0 up."]}}